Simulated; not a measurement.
{"formula": "Sr2OSe", "space_group": "P2_1/c", "property": "spin–orbit splittings at the band edges", "method": {"name": "r²SCAN with spin–orbit coupling", "program": "dft", "known_error": "In our tests on 11 semiconductors with no atom heavier than tellurium, r²SCAN's split-off energies were typically 5% under the measured ones (in Carrier and Wei, arXiv:cond-mat/0403409), while its gaps are usually too narrow, and its spin splittings have had only one test against measurement (Sakano et al., arXiv:1205.3005)."}, "notes": ["The bands, and so the gap, were made self-consistent with spin–orbit coupling, with no atom moved.", "The crystal has an inversion, which with time reversal keeps every level twofold, so no band's spins are split.", "The remaining notes are on the crystal's structure and ground state.", "The gap in r²SCAN+rVV10 is typically 20 to 30% too narrow, by our tests."], "caution": "Some of these results are doubtful; see the notes after them.", "values": {"r²SCAN_gap_without_the_coupling_eV": 3.73, "r²SCAN_gap_with_the_coupling_eV": 3.66, "valence_top_at": "Γ", "conduction_bottom_at": "Γ", "valence_spin_splitting_meV": 0, "valence_spin_splitting_coefficient_α_eV_Å": 0, "conduction_spin_splitting_meV": 0, "conduction_spin_splitting_coefficient_α_eV_Å": 0}, "structure": {"cell": {"a": 7.481, "b": 7.934, "c": 6.764, "beta": 104.98}, "sites": [["Sr", "4e", 0.0597, 0.1196, 0.2323], ["Sr", "4e", 0.3691, 0.7497, 0.9668], ["O", "4e", 0.138, 0.6658, 0.6401], ["Se", "4e", 0.3144, 0.0799, 0.6926]], "relaxed_in": "r²SCAN+rVV10", "starting_structure": "a calculated one from the Alexandria database"}, "ground_state": {"method": "r²SCAN+rVV10", "program": "dft", "energy_above_hull_meV_per_atom": 93, "magnetic_order": "none"}, "notes_on_the_results": {"notes": ["Without the coupling, the valence edge at Γ has three levels within 177 meV. With it, the second pair of levels there lies 89 meV lower than the first, and the third 331 meV lower. The closest fit to one threefold level has a split-off energy of 250 meV. That doesn't count as a value, since without the coupling another level lies only 147 meV beyond them, and may be among those pairs.", "Without the coupling, the conduction edge isn't a threefold level that lies clear of the other bands, so it gets no split-off energy.", "The remaining notes are on the crystal's structure and ground state.", "Another structure of this formula, one from Alexandria in space group P4/nmm, lies 21 meV per atom below the crystal."]}, "run_times": {"this_property": ["r²SCAN single point (16 atoms, 24 k-points): 10 s on 4 vCPUs (AMD EPYC).", "r²SCAN single point (16 atoms, 120 k-points): 11 s on 16 vCPUs (AMD EPYC).", "r²SCAN single point with band energies (16 atoms, 24 k-points, bands at 72 k-points): 13 s on 16 vCPUs (AMD EPYC).", "r²SCAN single point with band energies (16 atoms, 24 k-points, bands at 20 k-points): 19 s on 4 vCPUs (AMD EPYC).", "r²SCAN+SOC single point with band energies (16 atoms, 24 k-points, with a search for the band edges over many further k-points): 21 s on 16 vCPUs (AMD EPYC).", "Together these used 14 vCPU-minutes."]}}